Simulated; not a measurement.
{"material": "Pd(001) on YVO₄(100) (zircon structure)", "family": "metal films on oxides and halides", "design": {"metal": "Pd(001)", "substrate": "YVO4(100)"}, "interface": "Pd(001) on YVO₄(100) (zircon structure)", "metal_structure": "fcc", "model": "A clean film on a clean face, at 0 K. It is strained to a common cell with at least six of its atoms to a layer, and never to a smaller one or a multiple of that, even where the two lattices match, so it usually meets the face at many different sites. The work of adhesion is the work to part them, or twice the metal's surface energy if that is less. The contact angle follows from it by the Young–Dupré equation.", "method": "r²SCAN+rVV10 with PAW at 450 eV, in the DFT code. The learned potential PET-MAD searched for the face's reconstruction and the film's placing, and DFT relaxed the lowest that it found, with the ceramic's lower half held and the film's outer layers rigid. There is no dipole correction. Each material's crystal and surface energy, and an insulator's band edges, were calculated once beforehand, and aren't among this design's timed runs.", "check_against_measurements": {"summary": "The work of adhesion was compared with published wetting, mostly read at second hand (Harding 1970, Ogino 1973, Li 1992, Gladkikh 2015, and others). Nearly all is of liquid drops, whose works were divided by 0.78, the median ratio of the liquids' measured tensions to the calculated surface energies. On 46 pairs, changes were 0.73 J/m² off, against 0.84 for predicting none, but changes of substrate alone were no better than predicting none, and Fe, Co and Ni on silica came out about 1 J/m² too low. So the least change is supported only for a change of metal. A single contact angle, fitted to all pairs, does better, at 0.60. Pairs that reacted in the laboratory were left out, though some are allowed here, such as Ti on MgO. The angle was not scored, and the height and the barrier are unchecked. Three pairs that were found later, on Y₂O₃ and BaTiO₃, were missed by 0.4 to 0.6 J/m², and leave those figures nearly as they are. Only 16 of the listed crystals were compared, so the rest are unchecked, as are films of Sb, Bi and compounds.", "properties": {"work of adhesion": {"bar": "missed, with an error in a change of 0.73 J/m² where at most 0.45 was allowed, and 73% of signs right where 80% were needed", "least_change_taken_as_resolved": "0.8 J/m²"}}, "failed": {"a work of adhesion's change between two substrates": "an error in a change of 0.68 J/m², against a bar of 0.45 and 0.60 for predicting no change"}}, "warnings": ["A barrier below about 1 eV may be no barrier at all, since r²SCAN's Fermi level stops near its own conduction edge, which lies up to 0.8 eV below HSE06's.", "There is no Hubbard U, and no spin unless the metal is a magnet, so electrons that pass to the oxide's cations are poorly described."], "work_of_adhesion_J_per_m2": 0.95, "work_to_part_J_per_m2": 0.95, "work_to_part_before_sides_relax_J_per_m2": 1.05, "work_to_part_by_PET_MAD_J_per_m2": 0.62, "given_back_as_sides_relax_J_per_m2": {"film": 0.02, "ceramic": 0.07}, "contact_angle_degrees": 123, "metal_surface_energy_J_per_m2": 2.1, "ceramic_surface_energy_mean_of_both_faces_J_per_m2": 0.79, "first_layer_above_highest_ceramic_atom_angstrom": 1.89, "first_layer_to_nearest_ceramic_atom": {"Pd–O": {"least_angstrom": 2.07, "mean_angstrom": 2.77, "film_atoms": 12, "film_atoms_near_the_least": 4, "near_means_within_angstrom": 0.35}, "Pd–Y": {"least_angstrom": 3.41, "mean_angstrom": 3.67, "film_atoms": 12, "film_atoms_near_the_least": 10, "near_means_within_angstrom": 0.35}, "Pd–V": {"least_angstrom": 3.5, "mean_angstrom": 3.7, "film_atoms": 12, "film_atoms_near_the_least": 11, "near_means_within_angstrom": 0.35}}, "in_the_top_angstrom_of_a_cell_of_the_bare_face": "2 O", "area_angstrom2": 89.1, "film_principal_strains": [0.0428, -0.0595], "angle_as_laid_between_film_shortest_in_plane_bond_and_face_shortest_repeat_degrees": 24.4, "k_mesh": [4, 2, 1], "electron_barrier_with_HSE06_edges_eV": 0.78, "ceramic_HSE06_gap_on_its_mesh_eV": 4.5, "barrier_range_over_the_middle_atoms_eV": 0.17, "barrier_definition": "The bulk's HSE06 conduction edge, lined up on the electrostatic potential at the slab's middle atoms, less the slab's r²SCAN+rVV10 Fermi level. The range is the span of those atoms' line-ups. That span is between single sites of a thin, relaxed slab, and isn't the mean's error. In 173 test designs the innermost atoms alone moved the mean by at most about 0.25 eV.", "bulk_HSE06_and_r2SCAN_edges_seconds_on_16_CPUs": 278, "crystals": ["YVO₄ is indexed in I41/amd, with a = 7.105 Å, c = 6.272 Å, as DFT relaxed it. It started from the Crystallography Open Database's entry 9009764, which PET-MAD relaxed first."], "structure_relaxed_by_PET_MAD": {"cell_angstrom": [[6.272, 0.0, 0.0], [0.0, 14.209, 0.0], [0.0, 0.0, 28.525]], "elements": ["O", "O", "O", "O", "Y", "Y", "Y", "Y", "V", "V", "O", "O", "V", "V", "O", "O", "O", "O", "O", "O", "O", "O", "O", "O", "O", "O", "O", "O", "Y", "Y", "Y", "Y", "V", "V", "V", "V", "O", "O", "O", "O", "O", "O", "O", "O", "O", "O", "O", "O", "O", "O", "O", "O", "Y", "Y", "Y", "Y", "V", "V", "V", "V", "O", "O", "O", "O", "O", "O", "O", "O", "O", "O", "O", "O", "Pd", "Pd", "Pd", "Pd", "Pd", "Pd", "Pd", "Pd", "Pd", "Pd", "Pd", "Pd", "Pd", "Pd", "Pd", "Pd", "Pd", "Pd", "Pd", "Pd", "Pd", "Pd", "Pd", "Pd", "Pd", "Pd", "Pd", "Pd", "Pd", "Pd", "Pd", "Pd", "Pd", "Pd", "Pd", "Pd", "Pd", "Pd", "Pd", "Pd", "Pd", "Pd", "Pd", "Pd", "Pd", "Pd", "Pd", "Pd"], "positions_angstrom": [[4.305, 0.005, 5.5], [4.305, 7.109, 5.5], [3.535, 3.553, 5.5], [3.535, 10.658, 5.5], [1.607, 3.552, 6.821], [1.607, 10.657, 6.821], [6.233, 0.001, 6.82], [6.233, 7.105, 6.82], [3.151, 0.001, 6.69], [3.151, 7.105, 6.69], [2.008, 5.805, 6.63], [2.008, 12.909, 6.63], [4.69, 3.554, 6.689], [4.69, 10.659, 6.689], [2.007, 1.301, 6.636], [2.007, 8.405, 6.636], [5.834, 2.254, 6.631], [5.834, 9.358, 6.631], [5.833, 4.854, 6.63], [5.833, 11.959, 6.63], [4.208, 14.206, 8.069], [4.208, 7.101, 8.069], [3.634, 3.553, 8.068], [3.634, 10.658, 8.068], [0.472, 14.209, 9.008], [0.472, 7.104, 9.008], [1.096, 3.552, 9.008], [1.096, 10.657, 9.008], [4.704, 0.0, 10.316], [4.704, 7.105, 10.316], [3.136, 3.552, 10.316], [3.136, 10.657, 10.316], [0.0, 3.552, 10.316], [0.0, 10.657, 10.316], [1.568, 0.0, 10.316], [1.568, 7.105, 10.316], [5.182, 4.863, 10.316], [5.182, 11.968, 10.316], [2.658, 5.794, 10.316], [2.658, 12.898, 10.316], [5.182, 2.241, 10.316], [5.182, 9.346, 10.316], [2.658, 1.311, 10.316], [2.658, 8.416, 10.316], [1.094, 3.552, 11.644], [1.094, 10.657, 11.644], [0.474, 0.004, 11.644], [0.472, 7.11, 11.642], [3.63, 3.566, 12.571], [3.632, 10.664, 12.6], [4.213, 14.216, 12.578], [4.207, 7.123, 12.596], [1.567, 3.566, 13.838], [1.561, 10.667, 13.839], [6.277, 14.225, 13.84], [6.279, 7.122, 13.834], [3.145, 14.217, 13.914], [3.15, 7.116, 13.943], [4.7, 3.574, 13.906], [4.689, 10.675, 13.946], [2.034, 1.322, 13.95], [2.031, 8.427, 13.965], [5.81, 2.26, 13.955], [5.807, 9.364, 13.971], [2.033, 5.811, 13.956], [2.023, 12.912, 13.942], [5.821, 4.88, 13.932], [5.806, 11.982, 13.962], [4.309, -0.012, 15.157], [4.315, 7.109, 15.189], [3.533, 3.606, 15.145], [3.522, 10.679, 15.194], [3.298, 2.981, 17.116], [0.786, 1.843, 17.061], [4.546, 0.716, 17.108], [2.293, 5.383, 17.122], [6.034, 4.194, 17.098], [3.939, 8.955, 17.153], [1.343, 7.787, 17.087], [5.105, 6.607, 17.084], [2.768, 11.303, 17.084], [0.253, 10.128, 17.089], [1.822, 13.708, 17.103], [5.56, 12.525, 17.123], [5.223, 2.425, 19.076], [2.625, 1.269, 19.08], [0.033, 0.07, 19.116], [4.186, 4.8, 19.078], [1.547, 3.626, 19.115], [5.768, 8.383, 19.111], [3.154, 7.163, 19.084], [0.5, 6.003, 19.074], [4.706, 10.745, 19.088], [2.092, 9.525, 19.111], [3.669, 13.107, 19.079], [1.083, 11.904, 19.075], [3.404, 3.034, 21.079], [0.791, 1.85, 21.079], [4.449, 0.666, 21.079], [2.359, 5.403, 21.079], [6.017, 4.218, 21.079], [3.927, 8.955, 21.079], [1.314, 7.771, 21.079], [4.972, 6.587, 21.079], [2.882, 11.323, 21.079], [0.268, 10.139, 21.079], [1.836, 13.691, 21.079], [5.495, 12.507, 21.079], [5.233, 2.442, 23.025], [2.62, 1.258, 23.025], [0.007, 0.074, 23.025], [4.188, 4.811, 23.025], [1.575, 3.626, 23.025], [5.756, 8.363, 23.025], [3.143, 7.179, 23.025], [0.53, 5.995, 23.025], [4.711, 10.731, 23.025], [2.098, 9.547, 23.025], [3.665, 13.099, 23.025], [1.052, 11.915, 23.025]]}, "structure_relaxed_by_DFT": {"cell_angstrom": [[6.272, 0.0, 0.0], [0.0, 14.209, 0.0], [0.0, 0.0, 28.525]], "elements": ["O", "O", "O", "O", "Y", "Y", "Y", "Y", "V", "V", "O", "O", "V", "V", "O", "O", "O", "O", "O", "O", "O", "O", "O", "O", "O", "O", "O", "O", "Y", "Y", "Y", "Y", "V", "V", "V", "V", "O", "O", "O", "O", "O", "O", "O", "O", "O", "O", "O", "O", "O", "O", "O", "O", "Y", "Y", "Y", "Y", "V", "V", "V", "V", "O", "O", "O", "O", "O", "O", "O", "O", "O", "O", "O", "O", "Pd", "Pd", "Pd", "Pd", "Pd", "Pd", "Pd", "Pd", "Pd", "Pd", "Pd", "Pd", "Pd", "Pd", "Pd", "Pd", "Pd", "Pd", "Pd", "Pd", "Pd", "Pd", "Pd", "Pd", "Pd", "Pd", "Pd", "Pd", "Pd", "Pd", "Pd", "Pd", "Pd", "Pd", "Pd", "Pd", "Pd", "Pd", "Pd", "Pd", "Pd", "Pd", "Pd", "Pd", "Pd", "Pd", "Pd", "Pd"], "positions_angstrom": [[4.305, 0.005, 5.5], [4.305, 7.109, 5.5], [3.535, 3.553, 5.5], [3.535, 10.658, 5.5], [1.607, 3.552, 6.821], [1.607, 10.657, 6.821], [6.233, 0.001, 6.82], [6.233, 7.105, 6.82], [3.151, 0.001, 6.69], [3.151, 7.105, 6.69], [2.008, 5.805, 6.63], [2.008, 12.909, 6.63], [4.69, 3.554, 6.689], [4.69, 10.659, 6.689], [2.007, 1.301, 6.636], [2.007, 8.405, 6.636], [5.834, 2.254, 6.631], [5.834, 9.358, 6.631], [5.833, 4.854, 6.63], [5.833, 11.959, 6.63], [4.208, 14.206, 8.069], [4.208, 7.101, 8.069], [3.634, 3.553, 8.068], [3.634, 10.658, 8.068], [0.472, 14.209, 9.008], [0.472, 7.104, 9.008], [1.096, 3.552, 9.008], [1.096, 10.657, 9.008], [4.704, 0.0, 10.316], [4.704, 7.105, 10.316], [3.136, 3.552, 10.316], [3.136, 10.657, 10.316], [0.0, 3.552, 10.316], [0.0, 10.657, 10.316], [1.568, 0.0, 10.316], [1.568, 7.105, 10.316], [5.182, 4.863, 10.316], [5.182, 11.968, 10.316], [2.658, 5.794, 10.316], [2.658, 12.898, 10.316], [5.182, 2.241, 10.316], [5.182, 9.346, 10.316], [2.658, 1.311, 10.316], [2.658, 8.416, 10.316], [1.084, 3.555, 11.633], [1.08, 10.66, 11.638], [0.484, -0.003, 11.634], [0.486, 7.104, 11.637], [3.615, 3.57, 12.527], [3.61, 10.674, 12.558], [4.227, 14.203, 12.534], [4.227, 7.106, 12.551], [1.566, 3.556, 13.856], [1.553, 10.661, 13.876], [6.279, 14.22, 13.857], [6.285, 7.115, 13.871], [3.146, 14.213, 13.864], [3.155, 7.109, 13.888], [4.7, 3.564, 13.853], [4.684, 10.667, 13.894], [2.035, 1.318, 13.876], [2.034, 8.42, 13.909], [5.809, 2.248, 13.874], [5.802, 9.356, 13.9], [2.041, 5.798, 13.921], [2.029, 12.902, 13.913], [5.819, 4.873, 13.903], [5.799, 11.978, 13.929], [4.309, 0.006, 15.106], [4.314, 7.127, 15.135], [3.538, 3.574, 15.093], [3.529, 10.635, 15.149], [3.298, 2.986, 17.058], [0.787, 1.851, 17.026], [4.545, 0.71, 17.05], [2.276, 5.392, 17.063], [6.06, 4.208, 17.046], [3.931, 8.958, 17.08], [1.319, 7.786, 17.024], [5.093, 6.604, 17.021], [2.77, 11.316, 17.018], [0.27, 10.127, 17.025], [1.781, 13.701, 17.05], [5.568, 12.513, 17.06], [5.21, 2.437, 19.003], [2.636, 1.258, 19.007], [0.019, 0.078, 19.044], [4.188, 4.817, 18.989], [1.555, 3.62, 19.045], [5.764, 8.372, 19.029], [3.147, 7.176, 19.0], [0.509, 5.998, 19.017], [4.708, 10.735, 19.004], [2.088, 9.538, 19.029], [3.659, 13.09, 18.989], [1.068, 11.911, 19.016], [3.403, 3.033, 20.977], [0.79, 1.849, 20.977], [4.448, 0.665, 20.977], [2.357, 5.401, 20.977], [6.016, 4.217, 20.977], [3.925, 8.953, 20.977], [1.312, 7.769, 20.977], [4.971, 6.585, 20.977], [2.88, 11.322, 20.977], [0.267, 10.138, 20.977], [1.835, 13.69, 20.977], [5.493, 12.506, 20.977], [5.232, 2.441, 22.923], [2.619, 1.257, 22.923], [0.006, 0.073, 22.923], [4.187, 4.809, 22.923], [1.573, 3.625, 22.923], [5.755, 8.361, 22.923], [3.141, 7.177, 22.923], [0.528, 5.993, 22.923], [4.709, 10.73, 22.923], [2.096, 9.545, 22.923], [3.664, 13.098, 22.923], [1.051, 11.914, 22.923]]}, "run_times": ["search of a film's placings with PET-MAD (120 atoms): 104 s on 16 vCPUs (AMD EPYC).", "r²SCAN+rVV10 relaxation of a slab, 5 runs (48 to 120 atoms): 40 to 447 s each on 16 vCPUs (AMD EPYC, Intel Xeon).", "r²SCAN+rVV10 levels of a slab (120 atoms): 184 s on 16 vCPUs (AMD EPYC)."]}